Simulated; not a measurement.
{"formula": "RhSb3", "space_group": "Im-3", "property": "relaxed structure and ground state", "method": {"name": "B3LYP", "program": "dft", "in_general": "The crystal is relaxed with density functional theory in a plane-wave PAW code, using B3LYP, a hybrid functional that was fitted to molecules, with a fifth of exact exchange, with spin. DFT starts from a learned potential's guess (PET-MAD or PET-OMat) where that lies near the starting structure, and from the starting structure too where the guess goes far. A few collinear magnetic orders are tried wherever a moment survives, and the relaxation keeps the starting symmetry unless such an order lowers it. All this is at 0 K, for perfectly ordered crystals, without zero-point energy, spin–orbit coupling, a Hubbard U or long-range dispersion forces. Here r²SCAN relaxes each crystal first and searches its magnetic orders. B3LYP then relaxes it again on a coarser k-mesh, and its energy is corrected to the usual mesh by the change that r²SCAN shows between the two. In HSE06, where we tested it, that leaves an error of about 2 meV per atom in an insulator, and up to 20 in a metal. Where both functionals give a crystal no moments and a gap of over 0.15 eV, and r²SCAN shows that the coarser mesh displaces its structure, that is corrected in the same way."}, "notes": ["B3LYP began from r²SCAN's result, and ran on a coarser k-mesh. Its energy is corrected to the usual mesh by the change that r²SCAN shows between the two, which in a metal leaves it uncertain by 5 to 20 meV per atom."], "caution": "Some of these results are doubtful; see the notes after them.", "structure": {"cell": {"a": 9.429}, "sites": [["Rh", "8c", 0.25, 0.25, 0.25], ["Sb", "24g", 0, 0.1535, 0.3405]], "relaxed_in": "B3LYP", "starting_structure": "a measured one from the Crystallography Open Database", "before_relaxation": {"space_group": "Im-3", "cell": {"a": 9.232}, "sites": [["Rh", "8c", 0.25, 0.25, 0.25], ["Sb", "24g", 0, 0.1517, 0.342]]}}, "values": {"volume_Å3_per_atom": 26.19, "density_g_per_cm3": 7.42, "magnetic_order": "none"}, "measured": ["Measured at an unlisted temperature: a = 9.232 Å (Acta Chemica Scandinavica A 28, 99, 1974; COD 9015265). The relaxed volume is 6.5% larger. In the measured cell, the relaxed fractional coordinates put every atom within 0.03 Å of its measured place."], "notes_on_the_results": {"notes": ["Relaxed RhSb₃: space group Im-3, 16 atoms in the primitive cell, 26.19 Å³ per atom, 7.42 g/cm³", "Neighbours: Rh has 6 Sb at 2.67 Å [octahedron, angles 85 to 95°]. Sb has 2 Rh at 2.67 Å and 2 Sb at 2.89 and 3.01 Å.", "Elemental Sb couldn't be calculated in B3LYP, so there is no formation energy.", "Magnetism: no moments. No lower state with moments came from a search in r²SCAN, or from a start with high spins in B3LYP.", "r²SCAN had relaxed the crystal to 25.23 Å³ per atom.", "Band gap (B3LYP): not settled. The run ends with no gap, but an unscreened hybrid keeps a slight overlap of bands that its start had, so a gap of a few tenths of an eV isn't ruled out."]}, "run_times": {"this_calculation": ["r²SCAN single point, 6 runs (16 atoms): from 6 s (3×3×3 k-mesh) to 19 s (6×6×6 k-mesh) on 4 vCPUs, summing to 71 s.", "r²SCAN relaxation (16 atoms, 5×5×5 k-mesh, 5 steps): 9 s on 16 vCPUs (Intel Xeon).", "B3LYP single point, 2 runs (16 atoms, 3×3×3 k-mesh): 32 s and 39 s (spin-polarised) on 16 vCPUs.", "B3LYP single point (16 atoms, 3×3×3 k-mesh, spin-polarised): 1.7 min on 16 vCPUs (AMD EPYC).", "B3LYP relaxation (16 atoms, 3×3×3 k-mesh, 6 steps): 6.4 min on 16 vCPUs (Intel Xeon).", "Together these used 2.6 vCPU-hours."]}}